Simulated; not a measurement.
{"material": "amorphous SiO₂/largely crystalline HfO₂ with an oxide layer of 75% V and 25% Dy", "family": "dipole layers between amorphous silica and largely crystalline hafnia", "design": {"dopant": "V", "codopant": "Dy", "share": 25}, "added_cations_1e14_per_cm2": {"Dy": 1.81, "V": 5.44}, "method": "Learned potentials made this structure. NEP89 quenched the two films, and PET-MAD relaxed them, and then, with every mass set to 25 u, melted the middle of the stack at 5000 K, held it at 3200 K for 4.5 ps, cooled it to 1400 K in 9 ps and then to 100 K, and relaxed it. r²SCAN in our DFT code at 500 eV (PAW, Γ point, dipole correction) then relaxed it for up to 12 steps, towards 0.12 eV/Å. Atoms tagged 0 stayed where the potentials put them, and those tagged 2 moved as one body. The undoped stacks' and crystalline oxides' values were calculated beforehand in our DFT code, with the same PAW files. A threshold shift is the vacuum step of a blank, which is the same stack with a layer of HfO₂, less this stack's. The learned potential is poor for open 4f shells, so it melted Y in place of Dy, and only the DFT relaxation tells the two apart. There Dy is trivalent, with its 4f electrons held in the core, so their levels are left out of the gap.", "check_against_measurements": "This method missed its check: for six elements, differences between mean shifts were 0.32 V off, where 0.25 was allowed and predicting no change gives 0.44. That supports a large change's direction, and not its size. The other quantities are unchecked. Measured with Dy alone, in other stacks: about −0.25 V from a 1 nm cap, of which an unknown share reached the interface (Van Elshocht et al., Journal of Vacuum Science and Technology B 27, 209, 2009). No measured shift was compared for V.", "limits": "There is no silicon channel, gate metal or fixed charge, and the layer was put at the interface by hand. The potentials have no explicit long-range electrostatics. PET-MAD's energies favour large dipoles more than r²SCAN's do, so it probably exaggerates differences between layers. The slab's free faces can set its gap. The melt's height is fixed by an assumed volume for each oxide, which the added thickness mostly repeats.", "note": "This is one small glass. Its step scatters from glass to glass by 0.6 to 1.2 V, depending on the layer, so only the mean of many is a prediction. A state's shares are as our DFT code divides it among the atoms, and another division would give other shares.", "caution": "Some of these results are doubtful; see the notes after them.", "zero_of_the_shifts": "The blank only adds HfO₂ to HfO₂, which should shift nothing, yet its vacuum step lies 0.26 ± 0.05 V from that of the stack with no layer, for an unknown cause. So the zero of these shifts is unsure by about that much, and those from the blank were mostly more negative than the measured ones. This layer's mean shift is negative from the blank and positive from the stack with no layer, so the calculation doesn't show which way it moves a threshold.", "threshold_shift_of_all_cells_V": {"mean": -0.246, "standard_error": 0.07, "cells": 124, "mean_from_the_stack_with_no_layer": 0.017}, "r2SCAN": {"vacuum_step_hafnia_less_silica_eV": 0.0, "slab_gap_eV": 1.714, "highest_filled_state_shares": {"Si": 0.0, "O": 0.94, "Hf": 0.05, "V": 0.01, "Dy": 0.01}, "lowest_empty_state_shares": {"Si": 0.0, "O": 0.24, "Hf": 0.02, "V": 0.73, "Dy": 0.01}, "threshold_shift_V": -1.405, "largest_force_left_eV_per_angstrom": 0.094, "dopants": {"Dy": {"effective_coordination_number": 5.07, "oxygen_bond_angstrom": 2.246, "share_of_its_oxygens_on_Si": 0.17, "share_of_its_oxygens_on_Hf": 0.58}, "V": {"effective_coordination_number": 4.23, "oxygen_bond_angstrom": 1.761, "share_of_its_oxygens_on_Si": 0.12, "share_of_its_oxygens_on_Hf": 0.62}}, "Si_O_Si_bridges": 44, "oxygens_on_one_Si": 7, "O_O_bonds": 0}, "structure_from_the_learned_potentials": {"cell_angstrom": [10.5, 10.5, 30.0], "elements": "Si O Si O O Si Si O Si O O O O Si O Si O O O O Si O Si O O Si Si Si O O O O Si O O Si O O O Si O O O Si O Si O O O O O O O Si Si O O O O O O O Si Si Si O Si O O Si O O O Hf O O O Hf Hf O Hf O O O O O O O O O O Hf O O O Hf O O O Hf O O O O O Hf O O O Hf O Hf O Hf Hf O Hf O O O O O Hf Hf O Hf Hf O O O Hf O Hf Hf O O Hf O O O Hf O Hf Hf V O V O O O O V Dy O O O O O Dy O O O O V O O O O V V", "tags": "00001100011011111111101000011110101011010100110101001100111000000000110012211121221212212221111111212211222122122122121112221111221221122122211111111111111111111111111111", "positions_angstrom": [[4.75, 7.036, 8.755], [2.42, 5.132, 6.009], [0.911, 1.338, 6.274], [9.968, 1.146, 5.505], [5.97, 8.601, 16.494], [7.398, 5.693, 9.436], [4.015, 5.354, 6.387], [6.361, 6.863, 8.965], [9.177, 10.267, 5.938], [0.091, 8.525, 10.077], [8.584, 8.123, 17.439], [8.077, 5.046, 8.108], [0.141, 4.03, 10.23], [2.06, 1.249, 12.173], [6.547, 4.551, 10.214], [7.129, 9.472, 13.239], [2.768, 4.451, 10.443], [7.408, 8.207, 12.247], [4.7, 4.644, 12.124], [2.267, 8.914, 9.007], [1.472, 4.635, 9.531], [4.184, 5.686, 7.996], [3.744, 9.323, 9.336], [8.884, 2.545, 8.22], [4.571, 6.675, 5.599], [6.017, 2.934, 6.362], [1.333, 4.062, 6.603], [7.355, 1.704, 11.524], [2.158, 0.686, 13.665], [7.157, 5.553, 12.554], [4.445, 0.255, 9.264], [9.097, 10.41, 7.578], [10.127, 3.224, 11.576], [2.568, 8.235, 5.618], [3.315, 2.27, 11.859], [8.727, 3.839, 7.246], [7.353, 0.37, 12.4], [6.774, 1.298, 10.025], [7.56, 3.459, 6.157], [8.174, 6.776, 12.064], [10.188, 4.301, 6.609], [6.467, 2.856, 12.227], [1.618, 2.688, 5.768], [0.97, 7.788, 8.971], [1.263, 6.241, 9.224], [0.271, 9.982, 10.878], [4.386, 8.223, 7.695], [10.354, 0.969, 16.141], [6.209, 0.022, 7.614], [9.907, 0.55, 9.945], [0.701, 8.116, 7.436], [10.209, 9.089, 5.418], [8.746, 2.481, 11.257], [3.298, 3.905, 11.883], [6.171, 10.5, 5.984], [0.667, 1.459, 7.874], [8.409, 6.418, 10.452], [5.508, 9.321, 13.556], [4.343, 7.972, 10.05], [5.818, 1.536, 5.522], [7.659, 10.104, 5.408], [1.819, 3.884, 8.124], [4.148, 8.184, 6.072], [5.887, 1.155, 8.723], [1.2, 8.951, 6.132], [4.926, 4.071, 5.969], [9.696, 1.158, 8.464], [5.078, 9.391, 5.482], [9.987, 4.222, 12.836], [6.267, 4.418, 11.831], [1.77, 10.483, 6.144], [5.759, 2.565, 7.932], [1.367, 7.769, 20.964], [4.297, 2.516, 24.168], [0.296, 9.52, 22.58], [6.32, 4.326, 20.673], [8.076, 9.519, 14.566], [5.581, 9.584, 20.428], [6.963, 7.766, 23.065], [10.355, 9.686, 12.366], [4.299, 6.015, 24.167], [3.154, 0.767, 24.59], [1.327, 2.409, 18.962], [5.596, 7.765, 24.537], [4.788, 10.261, 18.484], [0.299, 6.018, 22.579], [5.547, 9.519, 22.581], [6.765, 7.787, 21.028], [0.344, 4.266, 24.534], [8.073, 2.516, 22.776], [8.075, 6.017, 22.774], [2.479, 4.232, 19.067], [9.428, 8.009, 20.246], [0.916, 3.125, 15.008], [4.591, 6.942, 14.916], [5.529, 6.242, 20.451], [1.909, 9.422, 19.046], [1.465, 0.772, 20.87], [8.403, 4.267, 24.587], [10.301, 6.075, 20.449], [5.544, 2.518, 22.581], [3.155, 7.767, 24.589], [3.918, 2.759, 19.273], [2.884, 8.052, 13.05], [0.294, 2.515, 22.577], [9.548, 2.515, 24.164], [3.152, 4.267, 24.592], [8.582, 6.089, 19.197], [5.594, 4.265, 24.537], [9.551, 9.516, 24.168], [4.241, 8.021, 20.444], [9.548, 6.015, 24.165], [0.347, 0.768, 24.536], [0.282, 9.558, 20.369], [1.712, 4.267, 23.064], [2.825, 9.517, 22.777], [0.418, 2.854, 17.007], [5.547, 6.016, 22.58], [6.777, 0.75, 21.005], [5.186, 0.691, 15.958], [1.952, 4.13, 17.239], [8.405, 0.768, 24.592], [4.299, 9.517, 24.166], [6.962, 0.767, 23.066], [0.773, 5.901, 14.718], [2.86, 0.847, 19.103], [9.12, 9.841, 16.253], [3.784, 5.655, 19.699], [2.822, 2.517, 22.779], [2.826, 6.016, 22.777], [5.526, 2.341, 20.435], [5.595, 0.768, 24.539], [1.711, 0.766, 23.062], [2.678, 7.514, 19.283], [3.243, 9.252, 15.36], [8.074, 9.517, 22.784], [1.714, 7.766, 23.063], [4.246, 0.662, 20.686], [8.405, 7.764, 24.591], [0.346, 7.768, 24.535], [6.961, 4.266, 23.063], [9.332, 0.716, 20.785], [1.707, 0.163, 15.524], [0.038, 2.524, 20.51], [8.347, 0.702, 19.307], [6.912, 2.084, 19.003], [4.074, 8.431, 14.155], [3.681, 7.243, 17.529], [1.45, 4.154, 20.917], [0.737, 2.154, 11.991], [1.858, 0.086, 11.0], [5.88, 10.291, 17.044], [8.046, 4.008, 18.551], [9.412, 4.184, 20.452], [7.341, 9.568, 19.293], [2.451, 0.998, 17.121], [2.305, 4.489, 13.004], [7.573, 0.383, 17.109], [0.6, 7.989, 13.571], [9.551, 6.85, 12.805], [1.206, 6.068, 19.046], [0.404, 9.069, 15.477], [6.318, 7.121, 18.71], [7.964, 7.74, 18.938], [9.444, 4.062, 17.012], [9.343, 2.162, 18.748], [5.835, 5.553, 16.848], [9.667, 10.187, 18.601], [5.126, 6.997, 16.633], [0.847, 4.452, 13.979]]}, "structure_after_r2SCAN": {"cell_angstrom": [10.5, 10.5, 30.0], "elements": "Si O Si O O Si Si O Si O O O O Si O Si O O O O Si O Si O O Si Si Si O O O O Si O O Si O O O Si O O O Si O Si O O O O O O O Si Si O O O O O O O Si Si Si O Si O O Si O O O Hf O O O Hf Hf O Hf O O O O O O O O O O Hf O O O Hf O O O Hf O O O O O Hf O O O Hf O Hf O Hf Hf O Hf O O O O O Hf Hf O Hf Hf O O O Hf O Hf Hf O O Hf O O O Hf O Hf Hf V O V O O O O V Dy O O O O O Dy O O O O V O O O O V V", "tags": "00001100011011111111101000011110101011010100110101001100111000000000110012211121221212212221111111212211222122122122121112221111221221122122211111111111111111111111111111", "positions_angstrom": [[4.75, 7.036, 8.755], [2.42, 5.132, 6.009], [0.911, 1.338, 6.274], [9.968, 1.146, 5.505], [5.285, 8.779, 16.24], [7.411, 5.705, 9.438], [4.015, 5.354, 6.387], [6.361, 6.863, 8.965], [9.177, 10.267, 5.938], [0.108, 8.525, 10.094], [7.914, 8.241, 17.201], [8.077, 5.046, 8.108], [-0.049, 4.015, 10.007], [2.071, 1.337, 12.003], [6.592, 4.527, 10.19], [6.758, 9.455, 13.145], [2.54, 4.552, 10.53], [7.131, 8.19, 12.178], [4.651, 4.702, 11.948], [2.28, 8.88, 8.997], [1.351, 4.643, 9.485], [4.184, 5.686, 7.996], [3.729, 9.325, 9.398], [8.884, 2.545, 8.22], [4.571, 6.675, 5.599], [6.017, 2.934, 6.362], [1.333, 4.062, 6.603], [7.273, 1.704, 11.531], [2.091, 0.93, 13.528], [7.089, 5.541, 12.552], [4.453, 0.244, 9.285], [9.097, 10.41, 7.578], [10.078, 3.256, 11.42], [2.568, 8.235, 5.618], [3.353, 2.295, 11.617], [8.727, 3.839, 7.246], [7.129, 0.342, 12.333], [6.795, 1.336, 9.993], [7.56, 3.459, 6.157], [8.031, 6.829, 12.085], [10.188, 4.301, 6.609], [6.387, 2.871, 12.209], [1.618, 2.688, 5.768], [0.97, 7.788, 8.971], [1.162, 6.229, 9.152], [0.275, 9.985, 10.88], [4.386, 8.223, 7.695], [9.772, 1.164, 15.804], [6.209, 0.022, 7.614], [9.894, 0.54, 9.941], [0.701, 8.116, 7.436], [10.209, 9.089, 5.418], [8.706, 2.44, 11.353], [3.265, 3.914, 11.83], [6.171, 10.5, 5.984], [0.667, 1.459, 7.874], [8.373, 6.45, 10.489], [5.113, 9.334, 13.329], [4.341, 7.958, 10.058], [5.818, 1.536, 5.522], [7.659, 10.104, 5.408], [1.819, 3.884, 8.124], [4.148, 8.184, 6.072], [5.887, 1.155, 8.723], [1.2, 8.951, 6.132], [4.926, 4.071, 5.969], [9.696, 1.158, 8.464], [5.078, 9.391, 5.482], [10.092, 4.401, 12.558], [6.224, 4.426, 11.785], [1.77, 10.483, 6.144], [5.759, 2.565, 7.932], [0.625, 7.956, 20.619], [3.514, 2.733, 23.826], [-0.486, 9.737, 22.237], [5.558, 4.525, 20.365], [7.58, 9.536, 14.525], [4.852, 9.766, 20.088], [6.18, 7.983, 22.723], [10.384, 9.754, 12.388], [3.517, 6.232, 23.825], [2.371, 0.984, 24.248], [0.582, 2.585, 18.635], [4.813, 7.982, 24.195], [4.14, 10.462, 18.177], [-0.484, 6.235, 22.237], [4.765, 9.736, 22.239], [6.028, 7.993, 20.685], [-0.438, 4.483, 24.192], [7.29, 2.733, 22.434], [7.293, 6.234, 22.432], [1.719, 4.435, 18.763], [8.69, 8.164, 19.953], [0.533, 3.076, 14.79], [4.194, 6.984, 14.797], [4.782, 6.433, 20.122], [1.234, 9.618, 18.749], [0.704, 0.976, 20.539], [7.621, 4.484, 24.245], [9.57, 6.211, 20.117], [4.762, 2.735, 22.239], [2.373, 7.984, 24.247], [3.163, 2.971, 18.972], [2.67, 7.887, 12.747], [-0.489, 2.732, 22.234], [8.766, 2.732, 23.822], [2.37, 4.484, 24.25], [7.78, 6.244, 18.898], [4.812, 4.482, 24.195], [8.769, 9.732, 23.826], [3.503, 8.218, 20.129], [8.766, 6.232, 23.822], [-0.436, 0.984, 24.194], [-0.47, 9.769, 20.004], [0.929, 4.484, 22.721], [2.043, 9.734, 22.435], [-0.322, 3.018, 16.711], [4.765, 6.233, 22.238], [6.043, 0.988, 20.627], [4.583, 0.8, 15.622], [1.186, 4.333, 16.945], [7.623, 0.985, 24.25], [3.516, 9.734, 23.824], [6.179, 0.984, 22.724], [0.743, 5.901, 14.587], [2.132, 1.043, 18.838], [8.653, 10.012, 16.166], [3.017, 5.84, 19.449], [2.04, 2.734, 22.436], [2.043, 6.232, 22.435], [4.761, 2.573, 20.114], [4.813, 0.985, 24.196], [0.929, 0.983, 22.72], [1.934, 7.709, 18.988], [2.517, 9.21, 14.92], [7.291, 9.734, 22.441], [0.931, 7.984, 22.721], [3.516, 0.862, 20.375], [7.622, 7.981, 24.249], [-0.436, 7.985, 24.193], [6.179, 4.484, 22.721], [8.558, 0.926, 20.408], [1.174, 0.406, 15.229], [-0.759, 2.693, 20.154], [7.468, 0.964, 18.966], [6.137, 2.312, 18.639], [3.683, 8.427, 13.946], [3.09, 7.325, 17.265], [0.637, 4.396, 20.571], [0.77, 2.25, 11.719], [1.87, 0.086, 10.926], [5.261, 10.448, 16.764], [7.256, 4.237, 18.068], [8.641, 4.347, 20.042], [6.673, 9.795, 19.007], [1.89, 1.131, 16.84], [2.401, 4.286, 13.135], [6.972, 0.576, 16.909], [0.486, 8.031, 13.688], [9.344, 7.009, 12.914], [0.457, 6.276, 18.698], [-0.076, 9.25, 15.428], [5.548, 7.45, 18.406], [7.292, 7.92, 18.69], [8.718, 4.236, 16.582], [8.578, 2.336, 18.358], [5.312, 5.577, 16.887], [9.073, 10.339, 18.279], [4.619, 7.071, 16.578], [0.812, 4.45, 13.855]]}, "notes_on_the_results": {"known_limit": "Where our DFT code holds a lanthanide's 4f shell in the core, it uses pslibrary's PAW files with an added f projector. That projector was set by agreement with VASP, so a repeat in VASP isn't wholly independent. "}, "run_times": ["melt and quench of 2 cells with the learned potential PET-MAD, 64 runs (170 atoms): 2,067 to 5,485 s each on 4 vCPUs (AMD EPYC, Intel Xeon).", "r²SCAN relaxation in our DFT code, 127 runs (170 atoms): 118 to 1,572 s each on 16 vCPUs (AMD EPYC, Intel Xeon).", "HSE06 single point in our DFT code, 4 runs (170 atoms): 917 to 1,765 s each on 16 vCPUs (AMD EPYC, Intel Xeon)."]}